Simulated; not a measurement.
{"formula": "Sr3LaV3O12", "space_group": "Cm", "property": "spin–orbit splittings at the band edges", "method": {"name": "r²SCAN with spin–orbit coupling", "program": "dft", "known_error": "In our tests on 11 semiconductors with no atom heavier than tellurium, r²SCAN's split-off energies were typically 5% under the measured ones (in Carrier and Wei, arXiv:cond-mat/0403409), while its gaps are usually too narrow, and its spin splittings have had only one test against measurement (Sakano et al., arXiv:1205.3005)."}, "notes": ["The bands, and so the gap, were made self-consistent with spin–orbit coupling, with no atom moved.", "Coordinates of k are in the reciprocal axes of the conventional cell.", "The remaining notes are on the crystal's structure and ground state.", "In our tests on thirteen oxides of pentavalent V, the gap in r²SCAN was from 13% narrower than the measured one to 30% wider, and more often wider."], "values": {"r²SCAN_gap_without_the_coupling_eV": 3.78, "r²SCAN_gap_with_the_coupling_eV": 3.79, "valence_top_at": "Γ", "conduction_bottom_at": "zone-boundary point k = (0, 0, 0.5)", "valence_spin_splitting_meV": 0, "valence_spin_splitting_coefficient_α_eV_Å": "under 0.05", "conduction_spin_splitting_meV": 0, "conduction_spin_splitting_coefficient_α_eV_Å": "under 0.05"}, "structure": {"cell": {"a": 21.058, "b": 5.577, "c": 9.244, "beta": 94.55}, "sites": [["Sr", "2a", 0, 0, 0], ["Sr", "2a", 0.0628, 0, 0.6597], ["Sr", "2a", 0.1967, 0, 0.0028], ["Sr", "2a", 0.3993, 0, -0.0028], ["Sr", "2a", 0.5385, 0, 0.3138], ["Sr", "2a", 0.8704, 0, 0.6516], ["La", "2a", 0.3209, 0, 0.3337], ["La", "2a", 0.6766, 0, 0.6408], ["V", "2a", 0.1372, 0, 0.3464], ["V", "2a", 0.2644, 0, 0.6629], ["V", "2a", 0.467, 0, 0.6663], ["V", "2a", 0.5957, 0, 0.9784], ["V", "2a", 0.8033, 0, 0.0053], ["V", "2a", 0.9274, 0, 0.3204], ["O", "2a", 0.0803, 0, 0.2069], ["O", "2a", 0.1892, 0, 0.7183], ["O", "2a", 0.2101, 0, 0.2803], ["O", "2a", 0.3194, 0, 0.8032], ["O", "2a", 0.4041, 0, 0.5336], ["O", "2a", 0.5203, 0, 0.0398], ["O", "2a", 0.5402, 0, 0.5999], ["O", "2a", 0.6475, 0, 0.1236], ["O", "2a", 0.7448, 0, 0.8631], ["O", "2a", 0.8522, 0, 0.3746], ["O", "2a", 0.8766, 0, 0.9388], ["O", "2a", 0.9771, 0, 0.4734], ["O", "4b", 0.1057, 0.2488, 0.8747], ["O", "4b", 0.125, 0.2415, 0.4562], ["O", "4b", 0.2712, 0.2495, 0.5573], ["O", "4b", 0.2993, 0.2415, 0.104], ["O", "4b", 0.4391, 0.2498, 0.2179], ["O", "4b", 0.4617, 0.2473, 0.7731]], "relaxed_in": "r²SCAN", "starting_structure": "a calculated one from the Materials Project"}, "ground_state": {"method": "r²SCAN", "program": "dft", "energy_above_hull_meV_per_atom": 33, "magnetic_order": "none"}, "notes_on_the_results": {"notes": ["Without the coupling, neither edge is a threefold level that lies clear of the other bands, so no split-off energy is given.", "Spins at the valence edge: the band's two branches lie within 1 meV of each other. Near Γ they have no splitting that is linear in k, or one with a coefficient under 0.05 eV Å. The fit gives about 0.009, which is too small to be resolved here.", "Spins at the conduction edge: the band's two branches lie within 1 meV of each other. Near the zone-boundary point k = (0, 0, 0.5) they have no splitting that is linear in k, or one with a coefficient under 0.05 eV Å. The fit gives about 0.014, which is too small to be resolved here."]}, "run_times": {"this_property": ["r²SCAN+SOC single point with band energies (38 atoms, 25 k-points, with a search for the band edges over many further k-points): 3.5 min on 16 vCPUs (AMD EPYC)."]}}